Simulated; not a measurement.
{"formula": "Ca2SnSbN", "space_group": "P4/mmm", "property": "band gap", "method": {"name": "HSE06, without phonons or spin–orbit coupling, but for the values that name the coupling", "program": "dft", "known_error": "In our tests HSE06 closed several narrow gaps, of up to 0.3 eV, and an optical one of 0.75 eV. A zero can also be false where the real crystal has a lower symmetry."}, "notes": ["The calculation keeps the crystal's symmetry, so it could miss a gap that needs orbitals or charges to order, or atoms to pair."], "values": {"band_gap_eV": 0.0, "band_gap_with_spin_orbit_eV": 0.0}, "structure": {"cell": {"a": 4.916, "c": 4.636}, "sites": [["Ca", "2e", 0, 0.5, 0.5], ["Sn", "1a", 0, 0, 0], ["Sb", "1c", 0.5, 0.5, 0], ["N", "1b", 0, 0, 0.5]], "relaxed_in": "r²SCAN", "starting_structure": "a calculated one from the Alexandria database"}, "ground_state": {"method": "r²SCAN", "program": "dft", "energy_above_hull_meV_per_atom": 123, "band_gap_eV": 0.0, "band_gap_with_spin_orbit_eV": 0.0, "magnetic_order": "none"}, "notes_on_the_results": {"notes": ["When HSE06 is made self-consistent with spin–orbit coupling, there is still no gap."]}, "run_times": {"this_property": ["HSE06 single point with band energies (5 atoms, 128 k-points, bands at 5 k-points): 15 s on 16 vCPUs (AMD EPYC).", "r²SCAN+SOC single point with band energies (5 atoms, 250 k-points, with a search for the band edges over many further k-points): 8 s on 16 vCPUs (AMD EPYC).", "HSE06+SOC single point with band energies (5 atoms, 128 k-points, bands at 1 k-point): 38 s on 16 vCPUs (AMD EPYC).", "Together these used 16 vCPU-minutes."]}}